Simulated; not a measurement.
{"formula": "Ti4Al2CN", "space_group": "P-3m1", "property": "orbital make-up of the electronic states", "method": {"name": "r²SCAN, with Löwdin's projections of the states", "program": "our DFT code", "known_error": "In our tests on 61 crystals, our DFT code and VASP agreed within 0.05 eV on a centre and 1 point on a share nine times in ten, but another choice of orbitals often changes a share by 10 to 60% of itself, and typically moves a centre by 0.1 eV, or by 0.3 for an early metal's d and 0.7 for a metal's p."}, "notes": ["Our DFT code projects the states on free atoms' orbitals, made orthogonal by Löwdin's method, and our own script averages over energy, so counts and shares are approximate.", "A shell's centre is the mean energy of the middle 80% of its filled states, over all its element's atoms, and its marks are the means around their 10% and 90% points. Its count includes its share of the bonds, so a formally empty shell has one too.", "What a shell has below the lowest energy that is counted, as in the 2s bands of N, O and F, is left out, so its count can be short.", "Energies are from the Fermi level, and states are counted down to −12 eV. A shell may have gaps between its marks, so its centre is a mean and needn't be a level. Weight in a distant band can pull a mark far out, and the centre too.", "Densities of states are of both spins, and are converged to about 5%, except beside narrow peaks and in dips. Those at the Fermi level are averaged over about 0.1 eV, so beside a steep edge they take in its tail.", "The rest of the states lies in shells that aren't named, such as most elements' outer s, or in no orbital, as between the atoms. Most metals' empty p shells aren't projected on, so their neighbours' counts and shares take in part of that weight."], "values": {"filled_shells": {"Ti 3d": {"electrons_per_atom": 2.8, "centre_eV": -2.33, "lower_mark_eV": -5.9, "upper_mark_eV": -0.4}, "Al 3p": {"electrons_per_atom": 2.4, "centre_eV": -2.73, "lower_mark_eV": -6.5, "upper_mark_eV": -1.0}, "C 2p": {"electrons_per_atom": 3.3, "centre_eV": -3.44, "lower_mark_eV": -4.9, "upper_mark_eV": -2.3}, "N 2p": {"electrons_per_atom": 4.1, "centre_eV": -5.47, "lower_mark_eV": -6.7, "upper_mark_eV": -4.5}}, "states_at_the_fermi_level_per_eV_per_atom": 0.51, "mean_states_per_eV_per_atom_in_ranges_from_the_fermi_level": {"−1.5 to 0 eV": 0.56, "−0.3 to 0 eV": 0.43, "0 to 0.3 eV": 0.36, "0 to 1.5 eV": 0.52}, "shares_at_the_fermi_level_percent": {"Ti 3d": 85, "Al 3p": 7, "C 2p": 1, "N 2p": 1, "the rest": 7}, "states_at_the_fermi_level_per_eV_per_atom_of_its_element": {"Ti 3d": 0.87, "Al 3p": 0.14, "C 2p": 0.031, "N 2p": 0.028}}, "structure": {"cell": {"a": 3.018, "c": 13.642}, "sites": [["Ti", "2d", "1/3", "2/3", 0.0851], ["Ti", "2d", "1/3", "2/3", 0.4159], ["Al", "2d", "1/3", "2/3", 0.748], ["C", "1a", 0, 0, 0], ["N", "1b", 0, 0, 0.5]], "relaxed_in": "r²SCAN", "starting_structure": "a calculated one from the Materials Project"}, "ground_state": {"method": "r²SCAN", "program": "our DFT code", "energy_above_hull_meV_per_atom": 4, "magnetic_order": "none"}, "notes_on_the_results": {"notes": ["Within 1.5 eV of the Fermi level the density of states, per eV and atom and averaged over about 0.1 eV, is highest (1.07) at −1.15 eV. It stays above half of that from −2.03 to −0.93 eV, which reaches beyond those 1.5 eV. Within 1.5 eV of the Fermi level it is lowest (0.32) at +0.20 eV."]}, "run_times": {"this_property": ["Our DFT code, r²SCAN single point with density of states (8 atoms, 588 k-points, 3,125-point k-mesh for the density of states): 11 s on 16 vCPUs (AMD EPYC)."]}}